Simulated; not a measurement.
{"formula": "GdY2PdPt2In3", "space_group": "Amm2", "property": "plasma frequency and Fermi velocity", "method": {"name": "r²SCAN", "program": "The DFT code and BoltzTraP2 26.3.1", "known_error": "In our tests on 28 metals, its plasma frequencies missed the measured ones by 13% in the median and were mostly too high, most of all in the magnets Fe and FeSn, at 1.7 and 2.6 times the measured."}, "notes": ["BoltzTraP2 interpolated the bands from 9588 irreducible k-points. The sums over the Fermi surface are at 300 K, without spin–orbit coupling, averaged over magnetic domains. The plasma frequency is Drude's, unscreened. All electrons are taken to have one mean free path λ, which isn't calculated. Correlations that make electrons heavier are left out.", "These are the figures of the magnetic order that is given, and can change much with that order.", "The remaining notes are on the crystal's structure and ground state.", "r²SCAN can choose the wrong magnetic order in a metal."], "caution": "The crystal's structure or ground state is in some doubt; see the notes after the results.", "structure": {"cell": {"a": 3.834, "b": 13.316, "c": 7.679}, "sites": [["Gd", "2a", 0, 0, 0], ["Y", "4d", 0, 0.2056, 0.3826], ["Pd", "2a", 0, 0, 0.5887], ["Pt", "4e", 0.5, 0.1668, 0.0884], ["In", "2b", 0.5, 0, 0.3326], ["In", "4e", 0.5, 0.1292, 0.7161]], "relaxed_in": "r²SCAN", "starting_structure": "a calculated one from the Open Quantum Materials Database"}, "values": {"plasma_frequency_eV": 3.19, "rms_fermi_velocity_1e5_m_per_s": 3.31, "resistivity_times_mean_free_path_1e-16_ohm_m2": 19.8, "lowest_plasma_frequency_eV": 2.39, "highest_plasma_frequency_eV": 4.22, "resistivity_times_mean_free_path_along_best_axis_1e-16_ohm_m2": 12.4, "resistivity_times_mean_free_path_along_worst_axis_1e-16_ohm_m2": 31.0}, "ground_state": {"method": "r²SCAN", "program": "dft", "energy_above_hull_meV_per_atom": 1, "magnetic_order": "antiferromagnetic", "kind_of_order_is_decided_in_this_method": false}, "notes_on_the_results": {"notes": ["The plasma frequency is 4.22 eV along a, 2.63 along c and 2.39 along b, with a root mean square of 3.19. On their own k-mesh, these sums have 0.77 states per eV and atom at the Fermi level.", "The resistivity times λ is 12.4 × 10⁻¹⁶ Ω m² along a, 25.7 along c and 31.0 along b, with a harmonic mean of 19.8.", "The remaining notes are on the crystal's structure and ground state.", "The magnetic order is undecided, since the lowest states are too close to rank with confidence."]}, "run_times": {"this_property": ["r²SCAN single point with band energies, 42 runs (18 atoms, 270 k-points, spin-polarised): from 3.5 min (bands at 164 k-points) to 27 min (bands at 417 k-points) on 16 vCPUs, summing to 6.3 h.", "BoltzTraP2, band interpolation and Boltzmann transport, 4 runs (18 atoms, 14 bands): from 3 s (58 irreducible k-points) to 9 s (1,145 irreducible k-points) on 4 vCPUs (Intel Xeon), summing to 21 s.", "BoltzTraP2, band interpolation and Boltzmann transport, 2 runs (18 atoms, 14 bands): 28 s (3,302 irreducible k-points) and 4.0 min (9,588 irreducible k-points) on 32 vCPUs.", "Together these used 103 vCPU-hours."]}}